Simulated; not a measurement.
{"material": "Pb(001) on C-ended W₂C(110) (ζ-Fe₂N structure)", "family": "metal films on conducting carbides and nitrides", "design": {"metal": "Pb(001)", "substrate": "W2C(110):C"}, "interface": "Pb(001) on C-ended W₂C(110) (ζ-Fe₂N structure)", "metal_structure": "fcc", "model": "A clean film on a clean face, at 0 K. It is strained to a common cell with at least six of its atoms to a layer, and never to a smaller one or a multiple of that, even where the two lattices match, so it usually meets the face at many different sites. The work of adhesion is the work to part them, or twice the metal's surface energy if that is less. The contact angle follows from it by the Young–Dupré equation.", "method": "r²SCAN+rVV10 with PAW at 450 eV, in the DFT code. The learned potential PET-MAD searched for the face's reconstruction and the film's placing, and DFT relaxed the lowest that it found, with the ceramic's lower half held and the film's outer layers rigid. There is no dipole correction. The metal's surface energy is for the film's own strain, by r²SCAN+rVV10, with its own PAW datasets and a smooth cutoff centred on 330 eV. The crystal was strained in the plane as the film is, and its planes' spacing was relaxed. A slab of eight such planes, with one cell in the plane and so no room to reconstruct, was relaxed, and counted from that crystal. With no strain that method gives 0.47 J/m², against 0.47 at 450 eV in the DFT code. Each material's crystal, the ceramic's surface energy and an insulator's band edges were calculated once beforehand, and aren't among this design's timed runs. The crystals and edges are from the DFT code, and a surface energy whose method isn't given above is from the DFT code.", "check_against_measurements": {"summary": "The work of adhesion was compared with published wetting, mostly read at second hand (Samsonov 1980, Xiao 1996, Nicholas 1998, Frage 2002, and others). Nearly all is of liquid drops, whose works were divided by 0.78, the median ratio of the liquids' measured tensions to the calculated surface energies. Only six pairs on these crystals were scored, too few for a verdict. Changes between Ag, Cu, Co and Ni on TiN were 0.89 J/m² off, against 1.68 for predicting none. The one change of substrate was 2.7 J/m² off, against a single doubtful angle for Co on ZrN, so the least change is supported only for a change of metal. On TiN and TiC, Ag, Cu, Co and Sn came out 0.5 to 1.2 J/m² too high. Pairs that reacted in the laboratory or were disputed were left out, though some are allowed here, such as Co on TiC. The angle was not scored, and the height is unchecked. Those six are all on the rock salt structure. Two that were found later, Cu on Mo₂C and Ag on Ti₂SnC, were missed by 0.1 and 0.2 J/m². The second was calculated to wet fully, so its value is just twice silver's surface energy. The other structures are unchecked, as are films of Sb, Bi and compounds.", "properties": {"work of adhesion": {"bar": "missed, with an error in a change of 1.30 J/m² where at most 0.45 was allowed, on 4 independent changes where 8 were needed", "least_change_taken_as_resolved": "1.5 J/m²"}}}, "warnings": ["This face's ending names its highest atoms, or an ionic crystal's highest cation, which needn't make up its whole outer plane."], "caution": "Some of these results are doubtful; see the notes after them.", "work_of_adhesion_J_per_m2": 1.03, "work_to_part_J_per_m2": 1.38, "work_to_part_before_sides_relax_J_per_m2": 1.65, "work_to_part_by_PET_MAD_J_per_m2": 1.01, "given_back_as_sides_relax_J_per_m2": {"film": 0.14, "ceramic": 0.13}, "contact_angle_degrees": 0, "metal_surface_energy_J_per_m2": 0.52, "ceramic_surface_energy_mean_of_both_faces_J_per_m2": 3.34, "first_layer_above_highest_ceramic_atom_angstrom": 2.23, "first_layer_to_nearest_ceramic_atom": {"Pb–W": {"least_angstrom": 2.87, "mean_angstrom": 3.0, "film_atoms": 6, "film_atoms_near_the_least": 5, "near_means_within_angstrom": 0.35}, "Pb–C": {"least_angstrom": 2.57, "mean_angstrom": 2.91, "film_atoms": 6, "film_atoms_near_the_least": 3, "near_means_within_angstrom": 0.35}}, "in_the_top_angstrom_of_a_cell_of_the_bare_face": "4 C and 2 W", "area_angstrom2": 79.8, "film_principal_strains": [0.0487, 0.0334], "angle_as_laid_between_film_shortest_in_plane_bond_and_face_shortest_repeat_degrees": 44.6, "k_mesh": [5, 2, 1], "crystals": ["W₂C is indexed in Pbcn, with a = 4.710 Å, b = 6.064 Å, c = 5.195 Å, as DFT relaxed it. It started from the Materials Project's entry mp-2034, which PET-MAD relaxed first."], "structure_relaxed_by_PET_MAD": {"cell_angstrom": [[0.0, -5.195, 0.0], [15.358, 0.0, 0.0], [0.0, 0.0, 30.811]], "elements": ["W", "W", "W", "W", "C", "C", "C", "C", "C", "C", "C", "C", "W", "W", "W", "W", "W", "W", "W", "W", "W", "W", "W", "W", "W", "W", "W", "W", "C", "C", "C", "C", "C", "C", "C", "C", "W", "W", "W", "W", "W", "W", "W", "W", "W", "W", "W", "W", "W", "W", "W", "W", "C", "C", "C", "C", "C", "C", "C", "C", "W", "W", "W", "W", "W", "W", "W", "W", "W", "W", "W", "W", "Pb", "Pb", "Pb", "Pb", "Pb", "Pb", "Pb", "Pb", "Pb", "Pb", "Pb", "Pb", "Pb", "Pb", "Pb", "Pb", "Pb", "Pb", "Pb", "Pb", "Pb", "Pb", "Pb", "Pb"], "positions_angstrom": [[10.646, -2.076, 15.544], [2.939, -2.089, 15.543], [14.475, -0.499, 15.578], [6.801, -0.5, 15.523], [8.727, -1.242, 15.715], [1.054, -1.269, 15.759], [12.548, -1.313, 15.731], [4.928, -1.35, 15.72], [11.337, -3.894, 14.851], [3.673, -3.902, 14.875], [15.173, -3.885, 14.883], [7.515, -3.88, 14.868], [9.423, -4.74, 14.635], [1.742, -4.735, 14.667], [13.269, -3.032, 14.686], [5.59, -3.056, 14.661], [12.081, -0.366, 13.837], [4.38, -0.379, 13.88], [8.238, -2.221, 13.857], [0.538, -2.214, 13.877], [10.893, -2.989, 12.9], [3.204, -3.0, 12.908], [14.722, -4.79, 12.913], [7.046, -4.796, 12.9], [9.696, -0.398, 12.025], [2.018, -0.407, 12.02], [13.54, -2.193, 12.025], [5.856, -2.197, 12.04], [11.634, -1.27, 11.967], [3.951, -1.276, 11.98], [7.792, -1.322, 11.972], [0.111, -1.317, 11.981], [14.306, -3.898, 11.043], [6.623, -3.895, 11.038], [10.464, -3.891, 11.038], [2.786, -3.894, 11.04], [12.382, -4.754, 11.027], [4.701, -4.758, 11.041], [8.539, -3.035, 11.029], [0.861, -3.032, 11.037], [15.056, -0.422, 10.085], [7.377, -0.422, 10.085], [11.216, -2.176, 10.085], [3.537, -2.176, 10.085], [13.761, -3.032, 9.182], [6.082, -3.032, 9.182], [9.921, -4.761, 9.183], [2.242, -4.761, 9.183], [12.62, -0.327, 8.243], [4.942, -0.327, 8.243], [8.781, -2.272, 8.242], [1.103, -2.272, 8.242], [14.537, -1.285, 8.284], [6.859, -1.285, 8.284], [10.698, -1.313, 8.284], [3.019, -1.313, 8.284], [10.879, -4.058, 5.502], [3.2, -4.058, 5.502], [14.718, -3.735, 5.5], [7.039, -3.735, 5.5], [0.01, -4.768, 7.279], [7.689, -4.768, 7.279], [11.529, -3.025, 7.279], [3.85, -3.025, 7.279], [10.107, -0.471, 6.526], [2.428, -0.471, 6.526], [13.947, -2.126, 6.526], [6.268, -2.126, 6.526], [9.094, -3.071, 5.757], [1.415, -3.071, 5.757], [12.934, -4.722, 5.756], [5.256, -4.722, 5.756], [9.235, -2.207, 18.123], [6.581, -4.435, 18.154], [14.498, -1.914, 18.178], [12.046, -4.596, 17.512], [19.375, -1.844, 18.246], [16.94, -4.258, 17.701], [9.29, -4.796, 20.25], [6.639, -1.859, 20.318], [14.265, -4.541, 20.386], [11.883, -1.929, 20.276], [19.319, -4.499, 20.356], [16.82, -1.83, 20.43], [9.173, -1.876, 22.835], [6.613, -4.474, 22.835], [14.292, -1.876, 22.835], [11.733, -4.474, 22.835], [19.411, -1.876, 22.835], [16.852, -4.474, 22.835], [9.173, -4.474, 25.312], [6.613, -1.876, 25.312], [14.292, -4.474, 25.312], [11.733, -1.876, 25.312], [19.411, -4.474, 25.312], [16.852, -1.876, 25.312]]}, "structure_relaxed_by_DFT": {"cell_angstrom": [[0.0, -5.195, 0.0], [15.358, 0.0, 0.0], [0.0, 0.0, 30.811]], "elements": ["W", "W", "W", "W", "C", "C", "C", "C", "C", "C", "C", "C", "W", "W", "W", "W", "W", "W", "W", "W", "W", "W", "W", "W", "W", "W", "W", "W", "C", "C", "C", "C", "C", "C", "C", "C", "W", "W", "W", "W", "W", "W", "W", "W", "W", "W", "W", "W", "W", "W", "W", "W", "C", "C", "C", "C", "C", "C", "C", "C", "W", "W", "W", "W", "W", "W", "W", "W", "W", "W", "W", "W", "Pb", "Pb", "Pb", "Pb", "Pb", "Pb", "Pb", "Pb", "Pb", "Pb", "Pb", "Pb", "Pb", "Pb", "Pb", "Pb", "Pb", "Pb", "Pb", "Pb", "Pb", "Pb", "Pb", "Pb"], "positions_angstrom": [[10.673, -2.045, 15.542], [2.961, -2.096, 15.54], [14.507, -0.507, 15.588], [6.826, -0.499, 15.537], [8.748, -1.22, 15.745], [1.081, -1.282, 15.719], [12.586, -1.323, 15.729], [4.956, -1.356, 15.713], [11.324, -3.878, 14.851], [3.671, -3.898, 14.843], [15.164, -3.895, 14.857], [7.508, -3.882, 14.858], [9.411, -4.757, 14.593], [1.728, -4.76, 14.625], [13.247, -3.02, 14.628], [5.577, -3.029, 14.605], [12.095, -0.355, 13.813], [4.393, -0.38, 13.844], [8.251, -2.215, 13.844], [0.551, -2.224, 13.837], [10.924, -3.002, 12.894], [3.225, -3.009, 12.89], [14.757, -4.786, 12.897], [7.076, -4.785, 12.895], [9.704, -0.404, 12.01], [2.023, -0.413, 12.003], [13.541, -2.184, 12.002], [5.866, -2.191, 12.018], [11.634, -1.267, 11.951], [3.955, -1.275, 11.959], [7.796, -1.324, 11.959], [0.113, -1.324, 11.959], [14.31, -3.901, 11.036], [6.63, -3.898, 11.032], [10.467, -3.89, 11.033], [2.793, -3.896, 11.029], [12.379, -4.75, 11.017], [4.703, -4.758, 11.028], [8.541, -3.035, 11.026], [0.863, -3.04, 11.029], [15.056, -0.422, 10.085], [7.377, -0.422, 10.085], [11.216, -2.176, 10.085], [3.537, -2.176, 10.085], [13.761, -3.032, 9.182], [6.082, -3.032, 9.182], [9.921, -4.761, 9.183], [2.242, -4.761, 9.183], [12.62, -0.327, 8.243], [4.942, -0.327, 8.243], [8.781, -2.272, 8.242], [1.103, -2.272, 8.242], [14.537, -1.285, 8.284], [6.859, -1.285, 8.284], [10.698, -1.313, 8.284], [3.019, -1.313, 8.284], [10.879, -4.058, 5.502], [3.2, -4.058, 5.502], [14.718, -3.735, 5.5], [7.039, -3.735, 5.5], [0.01, -4.768, 7.279], [7.689, -4.768, 7.279], [11.529, -3.025, 7.279], [3.85, -3.025, 7.279], [10.107, -0.471, 6.526], [2.428, -0.471, 6.526], [13.947, -2.126, 6.526], [6.268, -2.126, 6.526], [9.094, -3.071, 5.757], [1.415, -3.071, 5.757], [12.934, -4.722, 5.756], [5.256, -4.722, 5.756], [9.283, -2.15, 18.117], [6.644, -4.463, 18.163], [14.611, -1.922, 18.162], [12.082, -4.719, 17.499], [19.426, -1.862, 18.18], [16.987, -4.242, 17.708], [9.279, -4.737, 20.272], [6.665, -1.901, 20.26], [14.295, -4.561, 20.369], [11.945, -1.887, 20.191], [19.319, -4.526, 20.302], [16.89, -1.864, 20.389], [9.195, -1.889, 22.708], [6.636, -4.486, 22.708], [14.314, -1.889, 22.708], [11.755, -4.486, 22.708], [19.434, -1.889, 22.708], [16.874, -4.486, 22.708], [9.195, -4.486, 25.185], [6.636, -1.889, 25.185], [14.314, -4.486, 25.185], [11.755, -1.889, 25.185], [19.434, -4.486, 25.185], [16.874, -1.889, 25.185]]}, "work_of_adhesion_is_capped": "The calculated work to part is larger than the metal's own work of cohesion, so the work of adhesion is the latter. The work to part is the interface's, and a margin of under about 0.1 J/m² doesn't settle which would break first.", "notes_on_the_results": {"warnings": ["To fit the cell, the film's area is enlarged by over 5%. The metal's surface energy is that strained film's. The comparison with measurements used unstrained ones, so it doesn't test this one.", "The work to part, the contact angle and any cap on the work of adhesion are the strained film's too. A thick film or a drop would shed the strain, and its values would need a less strained cell."]}, "run_times": ["search of a film's placings with PET-MAD (96 atoms): 62 s on 16 vCPUs (Intel Xeon).", "r²SCAN+rVV10 relaxation of a slab, 5 runs (24 to 96 atoms): 35 to 392 s each on 16 vCPUs (AMD EPYC, Intel Xeon).", "r²SCAN+rVV10 relaxation of a metal's crystal and slab, 2 runs (8 atoms): 9 to 26 s each on 16 vCPUs (AMD EPYC, Intel Xeon)."]}